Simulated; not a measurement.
{"formula": "Sc4Co2Sn5", "space_group": "P2/m", "property": "magnetic moments under pressure", "method": {"name": "r²SCAN, from cells of slightly less and more volume with the shape and atoms relaxed, at 0 K", "program": "dft", "known_error": "In our tests of r²SCAN on three strongly magnetic metals, the net moment's fall with pressure was within 12% of the measured one in two of them, but three times too small in YFe₂, and in 29 crystals whose d ln m/d ln V was 1 or more, another meta-GGA found no magnetic order in half, and typically differed by a factor of two in the rest."}, "notes": ["The values leave out spin–orbit coupling.", "The remaining notes are on the crystal's structure and ground state.", "r²SCAN puts the magnetic metals Cr, Fe and Co too low in energy beside many of their compounds, so one that has been made can seem unstable, most of all where that element is among its competing phases.", "r²SCAN can give a metal moments that are too large, or that the real one lacks, and can choose the wrong order."], "caution": "The crystal's structure or ground state is in some doubt; see the notes after the results.", "structure": {"cell": {"a": 7.454, "b": 3.318, "c": 9.149, "beta": 92.94}, "sites": [["Sc", "2m", 0.2993, 0, 0.1522], ["Sc", "2m", 0.3003, 0, 0.5669], ["Co", "2n", 0.4194, 0.5, 0.3632], ["Sn", "1b", 0, 0.5, 0], ["Sn", "2n", 0.0498, 0.5, 0.339], ["Sn", "2n", 0.364, 0.5, 0.8581]], "relaxed_in": "r²SCAN", "starting_structure": "a calculated one from the Alexandria database"}, "values": {"log_moment_slope_with_log_volume": 2.41, "hydrostatic_bulk_modulus_GPa": 76.8}, "ground_state": {"method": "r²SCAN", "program": "dft", "energy_above_hull_meV_per_atom": 68, "magnetic_order": "antiferromagnetic", "kind_of_order_is_decided_in_this_method": false}, "notes_on_the_results": {"notes": ["With 2% less and more volume (steps of 0.02 in ln V), and the shape and atoms relaxed, in the same magnetic order, the pressure changes by +1.61 and −1.46 GPa, which is a bulk modulus of 76.8 GPa. Each 1% of volume changes a by 0.34%, b by 0.40% and c by 0.25%, and the angles too.", "The integral of the spin density's size, which is 0.29 μB per atom, changes by −4.95% when squeezed and by +4.70% when stretched, so d ln m/d ln V is 2.41.", "The remaining notes are on the crystal's structure and ground state.", "The magnetic order is undecided, since the lowest states are too close to rank with confidence."]}, "run_times": {"this_property": ["r²SCAN relaxation in a fixed cell, 7 runs (22 atoms, 192 k-points, spin-polarised): from 63 s (1 step) to 4.7 min (4 steps) on 16 vCPUs, summing to 17 min."]}}